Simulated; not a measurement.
{"formula": "YTh3P4", "space_group": "Pm-3m", "property": "optical response and colour of a metal", "method": {"name": "r²SCAN", "program": "dft", "known_error": "In our tests on 21 metals, its reflectance near 633 nm missed the measured one by 4 percentage points in the median, but by 19 to 28 in copper, TiN and AuAl₂, and in an earlier test by 38 in VN."}, "notes": ["The spectrum is that of independent particles, without local fields or spin–orbit coupling. The free electrons' damping isn't calculated, but taken as 0.1 eV. The transitions between bands are smeared by 0.1 eV, and their lifetimes, which would smooth peaks and dips, are left out.", "A reflectance is a flat surface's at normal incidence, and the colour is that of its mirror reflection in daylight. They and ε are means over polarisations. The film is free-standing and has that mean ε, and the sunlight is AM1.5G. The sphere is far smaller than the wavelength, and a value for a range is a mean over photon energy. The dip is the lowest clear local minimum from 390 to 750 nm, and its place is only rough.", "The lowest plasmon is taken as the first energy at which ε₁ rises through zero with an ε₂ under 2, or under 5 if that zero is sharp. The strongest peak of energy loss can lie far higher."], "caution": "Some of these results are doubtful; see the notes after them.", "values": {"unscreened_plasma_energy_of_free_electrons_eV": 5.11, "lowest_plasmon_eV": 1.61, "interband_onset_eV": null, "width_of_clear_window_above_plasmon_eV": 0.09, "reflectance_percent": {"450 nm": 30, "550 nm": 24, "633 nm": 19, "650 nm": 17}, "permittivity_at_633_nm": {"ε1": 5.0, "ε2": 2.9}, "dip_in_reflectance": {"wavelength_nm": 730, "reflectance_percent": 8}, "interband_ε2": {"0.5 eV": 10, "0.75 eV": 2.0, "1 eV": 1.2, "1.25 eV": 1.1, "1.5 eV": 0.82, "2 eV": 2.8, "3 eV": 7.0, "5 eV": 10}, "colour_CIELAB": {"L*": 55, "a*": -3, "b*": -10, "C*": 10}, "sunlight_absorbed_by_an_opaque_piece_percent": 52, "daylight_through_a_10_nm_film_percent": 64, "absorption_of_a_small_sphere_in_water_um2_per_um3": {"400 to 700 nm": 8.6, "700 to 1350 nm": 22}, "mean_interband_ε2_from_800_to_2500_nm": 2.0}, "structure": {"cell": {"a": 5.832}, "sites": [["Y", "1a", 0, 0, 0], ["Th", "3c", 0, 0.5, 0.5], ["P", "1b", 0.5, 0.5, 0.5], ["P", "3d", 0.5, 0, 0]], "relaxed_in": "r²SCAN", "starting_structure": "a calculated one from the Alexandria database"}, "ground_state": {"method": "r²SCAN", "program": "dft", "energy_above_hull_meV_per_atom": 6, "magnetic_order": "none"}, "notes_on_the_results": {"notes": ["With the transitions between bands, the lowest plasmon lies at 1.61 eV, where the mean ε₁ rises through zero and ε₂, with the free electrons' part, is 1.5.", "Up to 8 eV, the mean ε₂ of the transitions between bands has local peaks of 14 at 4.7 eV and 12 at 7.3 eV. It is already over 1 at 0.3 eV, the lowest energy that is looked at, so no onset is given. But it falls under 1 higher up. Counting only energies below 5 eV, it stays there longest from 1.32 eV, and that stretch ends at 1.70 eV. It stays under 1 from the plasmon up to 1.70 eV, which is a clear window of 0.09 eV, less than the transitions are smeared by.", "Between 0.5 and 5 eV, a small sphere of it in water absorbs with its most prominent peak at 1.44 eV, where its cross-section for each volume is 90 μm² per μm³ and ε is −3.4 + 1.7i. The sphere's plasmon needs ε₁ near −3.5 and a small ε₂."]}, "run_times": {"this_property": ["r²SCAN single point with independent-particle optics (8 atoms, 500 k-points, 133 bands, k·p interpolation between the k-points): 30 s on 4 vCPUs (AMD EPYC)."]}}